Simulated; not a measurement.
{"material": "amorphous SiO₂/largely crystalline HfO₂ with an oxide layer of 75% Ca and 25% Ti", "family": "dipole layers between amorphous silica and largely crystalline hafnia", "design": {"dopant": "Ti", "codopant": "Ca", "share": 75}, "added_cations_1e14_per_cm2": {"Ca": 5.44, "Ti": 1.81}, "method": "Learned potentials made this structure. NEP89 quenched the two films, and PET-MAD relaxed them, and then, with every mass set to 25 u, melted the middle of the stack at 5000 K, held it at 3200 K for 4.5 ps, cooled it to 1400 K in 9 ps and then to 100 K, and relaxed it. r²SCAN at 500 eV (PAW, Γ point, dipole correction) then relaxed it for up to 12 steps, towards 0.12 eV/Å. Atoms tagged 0 stayed where the potentials put them, and those tagged 2 moved as one body. The undoped stacks' and crystalline oxides' values were calculated beforehand in the DFT code, with the same PAW files. A threshold shift is the vacuum step of a blank, which is the same stack with a layer of HfO₂, less this stack's.", "check_against_measurements": "This method missed its check: for six elements, differences between mean shifts were 0.32 V off, where 0.25 was allowed and predicting no change gives 0.44. That supports a large change's direction, and not its size. The other quantities are unchecked. No measured shift was compared for Ca. Measured with Ti alone, in other stacks: about +0.25 V for 1 nm of its oxide (Maeng et al., Applied Physics Letters 96, 082905, 2010).", "limits": "There is no silicon channel, gate metal or fixed charge, and the layer was put at the interface by hand. The potentials have no explicit long-range electrostatics. PET-MAD's energies favour large dipoles more than r²SCAN's do, so it probably exaggerates differences between layers. The slab's free faces can set its gap. The melt's height is fixed by an assumed volume for each oxide, which the added thickness mostly repeats.", "note": "This is one small glass. Its step scatters from glass to glass by 0.6 to 1.2 V, depending on the layer, so only the mean of many is a prediction. A state's shares are as the DFT code divides it among the atoms, and another division would give other shares.", "zero_of_the_shifts": "The blank only adds HfO₂ to HfO₂, which should shift nothing, yet its vacuum step lies 0.26 ± 0.05 V from that of the stack with no layer, for an unknown cause. So the zero of these shifts is unsure by about that much, and those from the blank were mostly more negative than the measured ones.", "threshold_shift_of_all_cells_V": {"mean": -0.563, "standard_error": 0.072, "cells": 128, "mean_from_the_stack_with_no_layer": -0.298}, "r2SCAN": {"vacuum_step_hafnia_less_silica_eV": -1.007, "slab_gap_eV": 3.306, "highest_filled_state_shares": {"Si": 0.04, "O": 0.94, "Hf": 0.0, "Ca": 0.01, "Ti": 0.0}, "lowest_empty_state_shares": {"Si": 0.0, "O": 0.25, "Hf": 0.06, "Ca": 0.01, "Ti": 0.67}, "threshold_shift_V": -0.859, "largest_force_left_eV_per_angstrom": 0.06, "dopants": {"Ca": {"effective_coordination_number": 4.6, "oxygen_bond_angstrom": 2.356, "share_of_its_oxygens_on_Si": 0.67, "share_of_its_oxygens_on_Hf": 0.42}, "Ti": {"effective_coordination_number": 4.06, "oxygen_bond_angstrom": 1.839, "share_of_its_oxygens_on_Si": 0.22, "share_of_its_oxygens_on_Hf": 0.78}}, "Si_O_Si_bridges": 41, "oxygens_on_one_Si": 14, "O_O_bonds": 0}, "structure_from_the_learned_potentials": {"cell_angstrom": [10.5, 10.5, 29.0], "elements": "Si O O O O Si O Si O O O O O O O O Si O O O O Si Si O Si Si Si Si O O O O O O O O O Si O O O Si Si O O O Si O Si Si Si Si O O Si O O O O O O O Si Si O O Si Si O Si O O O O O O O Hf O O O O O O Hf Hf Hf Hf Hf Hf Hf O O Hf Hf Hf Hf Hf Hf Hf Hf Hf Hf O O O O O Hf O O O Hf O O Hf O O O O O O O O O O O O O Hf O O Hf O O O O O Hf O O O O O Ca O O Ca O Ca O O O O O Ca Ti Ca O Ca Ti O", "tags": "000001100110010111111111100010001000000110111110011101001001010011111110221112121112121112222121111112212212211121221112221222122211222211122112111111111111111111", "positions_angstrom": [[9.438, 1.567, 7.553], [3.667, 6.087, 7.712], [10.252, 8.343, 5.932], [7.912, 2.169, 7.705], [0.241, 3.894, 8.834], [9.016, 8.042, 12.624], [6.56, 1.982, 14.176], [0.986, 3.529, 7.46], [6.335, 0.138, 7.467], [6.413, 5.411, 11.827], [7.361, 1.914, 11.596], [3.45, 8.221, 9.235], [4.907, 9.695, 5.575], [1.497, 2.329, 10.64], [9.073, 8.654, 8.431], [1.418, 5.642, 14.02], [2.81, 5.112, 13.459], [4.676, 2.09, 11.63], [1.514, 6.23, 9.836], [3.472, 10.352, 15.431], [6.018, 10.292, 10.947], [6.169, 6.789, 10.947], [7.734, 2.224, 13.167], [3.445, 6.066, 12.344], [0.24, 5.318, 9.677], [6.342, 1.71, 7.822], [2.511, 9.424, 8.645], [1.383, 8.343, 6.136], [10.27, 8.34, 13.542], [2.467, 2.821, 7.583], [5.47, 8.047, 7.515], [5.261, 2.635, 7.006], [8.946, 1.16, 13.621], [9.355, 0.16, 6.772], [1.267, 4.969, 6.786], [10.402, 2.577, 6.697], [9.43, 6.233, 9.172], [3.481, 10.419, 5.987], [10.253, 1.352, 8.946], [1.789, 10.305, 9.788], [5.176, 6.301, 9.727], [2.72, 5.62, 6.466], [3.637, 9.028, 16.271], [0.128, 4.662, 11.226], [5.919, 1.929, 9.368], [5.534, 7.915, 11.872], [1.037, 3.431, 11.772], [7.583, 8.795, 6.187], [6.082, 9.27, 6.652], [5.963, 1.428, 10.93], [6.171, 9.36, 12.288], [8.914, 7.648, 9.682], [2.229, 6.995, 5.702], [10.373, 0.505, 11.473], [9.071, 9.065, 6.843], [2.196, 9.582, 5.417], [1.164, 0.439, 13.793], [1.453, 8.596, 7.741], [3.56, 4.339, 5.799], [7.377, 7.462, 10.126], [3.37, 10.364, 7.627], [9.681, 8.058, 11.068], [4.518, 7.212, 8.524], [3.714, 2.834, 6.486], [3.746, 6.656, 18.078], [8.481, 6.504, 12.85], [10.45, 1.111, 13.009], [7.497, 5.243, 13.128], [0.236, 2.717, 12.94], [0.706, 0.975, 10.18], [7.746, 9.053, 12.684], [3.457, 1.497, 5.556], [0.198, 9.898, 21.557], [3.702, 2.124, 21.765], [0.078, 8.845, 17.756], [8.908, 0.842, 19.601], [7.032, 6.239, 17.75], [7.201, 0.652, 23.146], [5.472, 3.552, 19.943], [7.196, 9.898, 21.558], [4.19, 4.101, 17.788], [5.525, 6.131, 19.785], [2.011, 3.565, 19.825], [5.448, 7.059, 23.576], [7.167, 4.96, 19.516], [3.7, 0.651, 23.144], [8.9, 2.412, 18.087], [7.253, 10.172, 19.395], [1.95, 7.599, 18.247], [1.949, 8.49, 22.041], [8.95, 3.243, 22.061], [8.947, 4.617, 23.53], [1.95, 1.802, 23.581], [9.002, 7.44, 18.005], [5.449, 8.489, 22.041], [0.07, 10.151, 19.385], [1.706, 2.274, 18.223], [5.512, 2.326, 18.243], [5.559, 7.612, 18.162], [3.78, 5.109, 19.514], [3.632, 10.433, 19.549], [7.198, 5.909, 23.156], [3.698, 5.909, 23.155], [5.462, 8.809, 19.81], [8.948, 7.058, 23.576], [5.448, 9.863, 23.508], [8.99, 6.316, 16.223], [1.947, 4.617, 23.53], [5.45, 3.241, 22.062], [5.141, 8.412, 16.29], [8.952, 6.063, 19.502], [1.864, 8.793, 19.889], [0.198, 5.908, 23.154], [5.006, 2.22, 16.202], [3.697, 4.649, 21.576], [0.2, 0.652, 23.144], [7.199, 1.137, 17.727], [8.859, 3.596, 16.178], [8.984, 8.754, 19.881], [0.198, 4.65, 21.575], [5.449, 4.617, 23.53], [7.199, 4.651, 21.575], [0.426, 6.314, 17.857], [0.199, 2.127, 21.766], [8.952, 9.862, 23.509], [1.948, 7.058, 23.574], [7.38, 8.798, 17.88], [3.699, 7.372, 21.759], [0.198, 7.372, 21.758], [8.949, 8.488, 22.041], [8.861, 3.511, 19.864], [0.156, 3.672, 18.026], [1.951, 3.241, 22.061], [8.95, 1.801, 23.583], [7.199, 7.372, 21.758], [7.201, 2.127, 21.767], [0.07, 1.126, 17.746], [7.104, 3.742, 17.886], [0.276, 5.006, 19.499], [5.452, 1.801, 23.583], [1.95, 9.864, 23.509], [2.106, 3.008, 16.288], [1.991, 6.1, 19.781], [3.694, 9.897, 21.556], [3.604, 0.972, 13.463], [3.608, 1.542, 18.272], [3.484, 9.286, 17.937], [0.337, 4.818, 15.851], [2.493, 3.78, 12.43], [1.402, 7.088, 11.953], [3.856, 4.51, 14.547], [1.752, 0.797, 19.702], [5.53, 0.807, 19.654], [5.36, 10.006, 13.478], [2.333, 8.04, 16.159], [4.286, 4.273, 11.033], [7.723, 5.003, 16.249], [0.713, 9.372, 15.29], [6.879, 5.323, 14.635], [6.167, 0.269, 15.451], [3.811, 3.526, 16.083], [8.216, 3.81, 13.046]]}, "structure_after_r2SCAN": {"cell_angstrom": [10.5, 10.5, 29.0], "elements": "Si O O O O Si O Si O O O O O O O O Si O O O O Si Si O Si Si Si Si O O O O O O O O O Si O O O Si Si O O O Si O Si Si Si Si O O Si O O O O O O O Si Si O O Si Si O Si O O O O O O O Hf O O O O O O Hf Hf Hf Hf Hf Hf Hf O O Hf Hf Hf Hf Hf Hf Hf Hf Hf Hf O O O O O Hf O O O Hf O O Hf O O O O O O O O O O O O O Hf O O Hf O O O O O Hf O O O O O Ca O O Ca O Ca O O O O O Ca Ti Ca O Ca Ti O", "tags": "000001100110010111111111100010001000000110111110011101001001010011111110221112121112121112222121111112212212211121221112221222122211222211122112111111111111111111", "positions_angstrom": [[9.438, 1.567, 7.553], [3.667, 6.087, 7.712], [10.252, 8.343, 5.932], [7.912, 2.169, 7.705], [0.241, 3.894, 8.834], [9.001, 8.114, 12.575], [6.448, 2.151, 14.056], [0.986, 3.529, 7.46], [6.335, 0.138, 7.467], [6.375, 5.481, 11.84], [7.367, 2.025, 11.541], [3.45, 8.221, 9.235], [4.907, 9.695, 5.575], [1.515, 2.345, 10.663], [9.073, 8.654, 8.431], [1.425, 5.836, 13.907], [2.806, 5.259, 13.365], [4.669, 2.149, 11.574], [1.516, 6.265, 9.727], [3.584, 10.876, 15.417], [6.041, 10.356, 10.938], [6.14, 6.848, 10.95], [7.685, 2.346, 13.121], [3.395, 6.113, 12.149], [0.252, 5.337, 9.642], [6.342, 1.71, 7.822], [2.511, 9.424, 8.645], [1.383, 8.343, 6.136], [10.249, 8.421, 13.489], [2.467, 2.821, 7.583], [5.47, 8.047, 7.515], [5.261, 2.635, 7.006], [8.88, 1.268, 13.608], [9.355, 0.16, 6.772], [1.267, 4.969, 6.786], [10.402, 2.577, 6.697], [9.43, 6.233, 9.172], [3.481, 10.419, 5.987], [10.253, 1.352, 8.946], [1.782, 10.312, 9.792], [5.175, 6.32, 9.727], [2.72, 5.62, 6.466], [3.561, 9.544, 16.259], [0.201, 4.727, 11.204], [5.908, 1.962, 9.348], [5.511, 7.99, 11.857], [1.061, 3.478, 11.775], [7.583, 8.795, 6.187], [6.082, 9.27, 6.652], [5.971, 1.486, 10.907], [6.151, 9.435, 12.29], [8.897, 7.646, 9.668], [2.229, 6.995, 5.702], [10.346, 0.556, 11.474], [9.071, 9.065, 6.843], [2.196, 9.582, 5.417], [1.089, 0.536, 13.807], [1.453, 8.596, 7.741], [3.56, 4.339, 5.799], [7.361, 7.479, 10.116], [3.37, 10.364, 7.627], [9.672, 8.115, 11.025], [4.518, 7.212, 8.524], [3.714, 2.834, 6.486], [3.697, 7.199, 18.078], [8.495, 6.568, 12.775], [10.389, 1.2, 12.998], [7.478, 5.354, 13.113], [0.185, 2.795, 12.9], [0.706, 0.998, 10.187], [7.728, 9.114, 12.661], [3.457, 1.497, 5.556], [0.141, 10.458, 21.534], [3.645, 2.684, 21.742], [0.013, 9.35, 17.724], [8.866, 1.37, 19.61], [7.01, 6.74, 17.739], [7.144, 1.212, 23.123], [5.419, 4.097, 19.917], [7.14, 10.458, 21.536], [4.194, 4.654, 17.724], [5.484, 6.659, 19.768], [1.977, 4.117, 19.793], [5.392, 7.619, 23.554], [7.124, 5.476, 19.496], [3.643, 1.21, 23.121], [8.861, 2.904, 18.101], [7.206, 10.698, 19.373], [1.898, 8.128, 18.24], [1.892, 9.049, 22.018], [8.892, 3.802, 22.038], [8.89, 5.176, 23.508], [1.893, 2.362, 23.558], [8.944, 7.938, 17.994], [5.392, 9.049, 22.018], [0.028, 10.676, 19.362], [1.651, 2.796, 18.216], [5.488, 2.841, 18.234], [5.538, 8.104, 18.166], [3.736, 5.636, 19.476], [3.578, 10.973, 19.523], [7.141, 6.468, 23.133], [3.641, 6.469, 23.132], [5.383, 9.352, 19.767], [8.891, 7.618, 23.554], [5.39, 10.423, 23.485], [8.945, 6.822, 16.18], [1.89, 5.176, 23.507], [5.393, 3.801, 22.039], [5.054, 8.9, 16.337], [8.91, 6.587, 19.493], [1.798, 9.33, 19.873], [0.142, 6.468, 23.131], [5.042, 2.687, 16.221], [3.64, 5.209, 21.553], [0.143, 1.212, 23.122], [7.171, 1.636, 17.743], [8.848, 4.077, 16.156], [8.932, 9.286, 19.856], [0.141, 5.21, 21.552], [5.392, 5.177, 23.507], [7.142, 5.21, 21.552], [0.379, 6.829, 17.827], [0.142, 2.687, 21.743], [8.895, 10.421, 23.486], [1.891, 7.618, 23.552], [7.33, 9.306, 17.86], [3.642, 7.932, 21.737], [0.141, 7.932, 21.735], [8.892, 9.048, 22.019], [8.801, 4.041, 19.854], [0.104, 4.189, 18.02], [1.894, 3.801, 22.038], [8.893, 2.361, 23.56], [7.142, 7.932, 21.736], [7.144, 2.686, 21.744], [0.021, 1.639, 17.75], [7.091, 4.246, 17.866], [0.243, 5.541, 19.477], [5.395, 2.361, 23.561], [1.893, 10.423, 23.487], [2.073, 3.507, 16.296], [1.942, 6.645, 19.762], [3.637, 10.457, 21.534], [3.553, 1.115, 13.33], [3.567, 2.1, 18.283], [3.306, 9.861, 17.889], [0.326, 5.273, 15.83], [2.5, 3.813, 12.488], [1.392, 7.192, 11.826], [3.903, 4.836, 14.474], [1.698, 1.34, 19.7], [5.483, 1.336, 19.643], [5.332, 10.105, 13.458], [2.283, 8.535, 16.101], [4.286, 4.31, 10.979], [7.714, 5.463, 16.24], [0.454, 9.512, 15.261], [6.87, 5.575, 14.605], [6.016, 0.592, 15.467], [3.807, 3.949, 16.064], [8.185, 3.92, 13.045]]}, "run_times": ["melt and quench of 2 cells with the learned potential PET-MAD, 64 runs (162 atoms): 3,599 to 6,695 s each on 4 vCPUs (AMD EPYC, Intel Xeon).", "r²SCAN relaxation, 128 runs (162 atoms): 122 to 796 s each on 16 vCPUs (AMD EPYC, Intel Xeon).", "HSE06 single point, 4 runs (162 atoms): 448 to 781 s each on 16 vCPUs (AMD EPYC, Intel Xeon)."]}